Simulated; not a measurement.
{"formula": "Sc2CF2", "space_group": "P-3m1", "property": "point defect", "of": {"defect": "C on F's site"}, "method": {"name": "HSE06 supercell at one k-point, with the atoms held where r²SCAN+rVV10 left them after a search in PBEsol, and corrected for its size", "program": "VASP 6.6.1, with our DFT code for the band gap and the permittivities, and pydefect 0.10.1 for the correction"}, "notes": ["Charges from +3 to −3 were calculated, in a supercell of 90 atoms whose images lie 9.9 Å apart. There, at one mean-value k-point, away from Γ, VASP relaxed 24 defect structures with PBEsol, and then, with r²SCAN+rVV10, the best at each charge that the defect held. A relaxation stops, often at its first step in the second functional, once it is predicted to gain under 4 meV more in the first or 8 meV in the second, and that gain is counted. One that runs out of steps may have up to 50 meV left. The size correction (after Kumagai and Oba) uses a static permittivity of 10 to 31 by axis.", "VASP then ran HSE06 on six of the defect's structures and on the perfect cell, with the atoms held. Those are the states that were stable in r²SCAN or might become so, and the hybrid hasn't tested any other charge. The valence-band top is the perfect cell's highest level, moved by r²SCAN's step from its k-point to the true top, and the gap of 1.9 eV is HSE06's by our DFT code.", "Only the nearest neighbours are listed, so longer bonds may be left out.", "The remaining notes are on the crystal's structure and ground state.", "The gap in r²SCAN+rVV10 is typically 20 to 30% too narrow, by our tests."], "caution": "Some of these results are doubtful; see the notes after them.", "values": {"host_band_gap_eV": 1.85, "stable_charges": null, "transition_levels": [{"charges": "+3/+2", "above_valence_band_eV": 0.9, "below_conduction_band_eV": 0.96}, {"charges": "+2/+1", "above_valence_band_eV": 0.99, "below_conduction_band_eV": 0.87}, {"charges": "+1/-3", "above_valence_band_eV": null, "below_conduction_band_eV": null}]}, "structure": {"cell": {"a": 3.302, "c": 6.435}, "sites": [["Sc", "2d", "1/3", "2/3", 0.1954], ["C", "1a", 0, 0, 0], ["F", "2d", "1/3", "2/3", 0.6367]], "relaxed_in": "r²SCAN+rVV10", "starting_structure": "a calculated one from the Open Quantum Materials Database"}, "ground_state": {"method": "r²SCAN+rVV10", "program": "our DFT code", "energy_above_hull_meV_per_atom": 0, "magnetic_order": "none"}, "notes_on_the_results": {"notes": ["As the Fermi level rises through the gap, the defect's charge seems to go from +3 to +2, then +1, then −3. (+3/+2) lies 0.90 eV above the valence-band top and 0.96 eV below the conduction-band bottom. (+2/+1) lies 0.99 eV above the valence-band top and 0.87 eV below the conduction-band bottom. (+1/−3) isn't settled: at a charge of 0, not every starting structure settled in the search for a distortion that traps its electron. The charge of −3 may not be stable at all, since the state at a charge of 0 may lie lower.", "Counting from the valence-band top, the study from r²SCAN+rVV10's energies, in the same gap, has (+3/+2) at 0.81 eV; (+2/+1) at 0.90 eV; (+1/−3) unsettled at 1.47 eV.", "At a charge of −3, it has 4 Sc at 2.11 to 2.20 Å and 3 F at 2.71 Å, where F had 3 Sc at 2.19 Å and 3 F at 2.59 Å. At a charge of +1, it has 2 C at 1.59 Å and 3 Sc at 2.02 to 2.25 Å, where F had 3 Sc at 2.19 Å and 3 F at 2.59 Å (of which 3 F are now 3.48 to 3.87 Å away), and lies 1.7 Å off the site. At a charge of +2, with one unpaired electron and 41% of the atoms' spin on one Sc and one C, it has 2 C at 1.53 Å and 3 Sc at 2.07 to 2.29 Å, where F had 3 Sc at 2.19 Å and 3 F at 2.59 Å (of which 3 F are now 3.56 to 3.92 Å away), and lies 1.8 Å off the site. At a charge of +3, it has 2 C at 1.49 Å and 3 Sc at 2.15 to 2.32 Å, where F had 3 Sc at 2.19 Å and 3 F at 2.59 Å (of which 3 F are now 3.65 to 3.90 Å away), and lies 1.9 Å off the site.", "Not every starting structure settled in the search for a distortion that traps an electron at a charge of +1, so a lower state at a charge of 0 may have been missed.", "These further numbers aren't settled. By HSE06's own states, at +3, +2, +1, −1, −2 and −3, (+1/−3) lies 0.18 eV below the conduction-band bottom.", "The charge +2 is stable by only 0.04 eV, which is within this method's error, so it may not be stable at all."], "on_the_method": {"known_error": "This sort of defect wasn't checked systematically, but donors' levels deeper than 0.1 eV were 0.3 eV from measured ones on average, and anion vacancies' 0.5 eV."}}, "run_times": {"this_property": ["Our DFT code, r²SCAN single point, 2 runs (5 atoms): 3 s (726 k-points) and 4 s (196 k-points) on 4 vCPUs (AMD EPYC).", "Our DFT code, r²SCAN single point with band energies, 2 runs (5 atoms, 196 k-points): 3 s (bands at 132 k-points) and 4 s (bands at 22 k-points) on 4 vCPUs (AMD EPYC).", "Our DFT code, HSE06 single point with band energies (5 atoms, 288 k-points, bands at 1 k-point): 20 s on 16 vCPUs (Intel Xeon).", "Our DFT code, r²SCAN single point with band energies (5 atoms, 375 k-points, bands at 4 k-points): 6 s on 4 vCPUs (Intel Xeon).", "Our DFT code, r²SCAN DFPT Γ-point phonons, permittivity and Born charges with their ground state (5 atoms, 288 k-points, further k-points of its own for the field's response): 47 s on 4 vCPUs (Intel Xeon).", "pydefect, finite-size charge corrections, 33 runs: 2 to 4 s each on 4 vCPUs, summing to 88 s.", "Its runs, timed or not, include those on the perfect crystal, and the semilocal search for the defect's structures."]}}